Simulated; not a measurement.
{"material": "amorphous Y₈₄Hf₉Ti₇ oxide", "family": "amorphous high-κ oxides", "design": {"base": "Y", "second": "Ti", "second_percent": 7, "third": "Hf", "third_percent": 9, "fourth": null, "fourth_percent": 0, "nitrogen": 0}, "nominal_atomic_percent": {"Hf": 3.49, "O": 61.24, "Ti": 2.71, "Y": 32.56}, "method": "One cell of this glass, which learned potentials quenched from the melt and DFT then relaxed. One cell's values scatter about the glass's. Springs kept the hot anions from pairing. So fast a quench leaves more disorder than a real glass has, and the composition may really crystallise or unmix. VASP then calculated the cells in r²SCAN+rVV10 at one k-point, without spin. A cell counts as relaxed if no force is over 0.15 eV/Å. A learned potential proposes how the ions follow a strain or a field, and directions in which it slides are pinned. That can leave one cell's modulus a fifth too high. The moduli are Voigt's averages, an upper bound. Neighbours are counted within 1.32 times the cation's usual distance to its three nearest anions, and their means are over the cations. The mean bond length averages each kind of bond's median. The formation energy is from the elements' crystals and molecules, whose runs had their own cutoff and k-meshes, with no correction. The electrons' responses are plain r²SCAN's. The spectrum is of independent electrons on a finer mesh, with the empty bands raised by HSE06's shift. Tauc's line is fitted where α is 30,000 to 200,000 per cm, and no gap is given where it ends well below the cells' lowest transitions. The index is at 633 nm, from ε∞ in a finite field, with that spectrum's dispersion.", "check_against_measurements": {"summary": "Against measurements on dense films and bulk glasses of oxides and oxynitrides, this method's mean error, and its root-mean-square error in a change, were: density 1% low and 5% (45 cases); Young's modulus 18% low and 21% (29 cases); index 1% high and 3% (34 cases); dielectric constant κ 3% low and 37% (76 cases); Tauc gap 13% low and 23% (31 cases, and 1 with no value). Over amorphous materials of all sorts, they were 1% high and 2% for 50 bond lengths, and 1% high and 13% for 53 coordination numbers. No formation energy or thermal conductivity was compared.", "properties": {"density": {"bar": "met", "least_change_taken_as_resolved": "12%"}, "Young's modulus": {"bar": "missed, with an error in a change of 21% (23% among films), against a bar of 11% and 64% for predicting no change", "least_change_taken_as_resolved": "26%"}, "refractive index": {"bar": "missed, with an error in a change of 4.1% among films, against a bar of 3.5% and 19% for predicting no change", "least_change_taken_as_resolved": "7%"}, "dielectric constant κ": {"bar": "missed, with an error in a change of 37% (45% among films), against a bar of 15% and 90% for predicting no change", "least_change_taken_as_resolved": "57%"}, "Tauc gap": {"bar": "missed, with an error in a change of 23%, against a bar of 9% and 39% for predicting no change", "least_change_taken_as_resolved": "26%"}, "mean bond length": {"bar": "missed, with an error in a change of 2.7% among films, against a bar of 2% and 22% for predicting no change", "least_change_taken_as_resolved": "4%"}, "mean coordination number": {"bar": "missed, with an error in a change of 13% (15% among films), against a bar of 10% and 69% for predicting no change", "least_change_taken_as_resolved": "17%"}}}, "atoms_in_the_cell": {"Hf": 4, "O": 60, "Ti": 2, "Y": 32}, "density_g_per_cm3": 5.552, "youngs_modulus_gpa": 125.444, "mean_coordination": 6.132, "mean_bond_length_angstrom": 2.258, "formation_energy_ev_per_atom": -3.799, "static_dielectric_constant": 18.235, "refractive_index": 2.009, "tauc_gap_ev": 4.766, "bulk_modulus_gpa": 103.124, "shear_modulus_gpa": 48.35, "electronic_dielectric_constant": 3.919, "hse06_gap_between_levels_at_gamma_ev": 4.944, "failures": [], "structure_from_the_learned_potential": {"cubic_cell_side_angstrom": 11.148, "positions_angstrom": {"Hf": [[10.575, 9.354, 6.504], [10.051, 10.686, 10.446], [1.127, 2.886, 9.729], [3.616, 3.981, 7.85]], "O": [[4.566, 3.481, 6.122], [11.081, 3.523, 8.142], [4.559, 8.632, 0.369], [3.265, 10.856, 6.0], [8.551, 3.96, 5.336], [0.623, 10.849, 7.191], [8.747, 11.071, 8.885], [6.785, 0.912, 6.622], [8.304, 0.71, 0.201], [9.009, 9.317, 2.853], [7.836, 6.953, 3.683], [1.354, 11.044, 3.607], [6.746, 10.364, 1.852], [2.454, 7.651, 9.306], [4.928, 8.364, 3.785], [6.765, 8.438, 9.207], [10.838, 9.05, 9.759], [2.631, 3.805, 2.367], [3.732, 0.064, 1.683], [2.064, 4.614, 6.598], [8.655, 9.161, 0.2], [11.097, 1.157, 9.757], [1.627, 9.335, 0.841], [8.37, 1.135, 2.881], [6.502, 5.712, 5.692], [5.364, 3.009, 8.736], [5.361, 2.587, 0.545], [0.82, 4.991, 4.151], [8.439, 2.814, 7.976], [10.65, 6.21, 6.381], [6.323, 2.536, 4.083], [8.392, 4.415, 2.104], [2.337, 6.107, 1.029], [2.452, 2.315, 0.051], [2.172, 8.354, 3.358], [4.672, 5.733, 7.746], [2.67, 2.162, 8.378], [8.218, 6.261, 11.049], [10.488, 11.008, 1.305], [3.105, 10.634, 9.903], [9.083, 8.45, 7.419], [5.338, 5.25, 2.279], [5.486, 11.051, 4.08], [6.887, 8.519, 5.903], [8.125, 5.762, 8.058], [10.79, 6.333, 9.542], [3.004, 1.918, 4.297], [9.193, 10.839, 6.102], [5.061, 5.597, 10.636], [10.654, 1.969, 5.667], [10.951, 7.078, 1.775], [10.754, 8.585, 4.717], [0.063, 2.728, 2.427], [10.989, 3.816, 11.054], [1.301, 8.17, 6.816], [3.415, 6.28, 4.567], [5.852, 0.111, 9.551], [8.155, 3.353, 10.667], [4.441, 8.61, 7.504], [2.38, 4.595, 9.483]], "Ti": [[8.632, 10.77, 1.821], [3.241, 9.936, 0.402]], "Y": [[8.45, 6.797, 6.008], [3.043, 4.152, 4.536], [3.894, 6.972, 2.458], [10.74, 4.142, 5.804], [7.253, 10.011, 7.46], [6.748, 4.718, 0.462], [1.445, 0.912, 5.496], [9.462, 4.518, 9.372], [9.413, 2.616, 1.259], [6.527, 9.743, 10.889], [3.596, 4.335, 0.446], [7.313, 1.726, 9.501], [1.928, 1.699, 2.214], [1.228, 7.043, 4.883], [4.153, 1.479, 9.945], [4.958, 7.222, 5.927], [4.925, 1.354, 5.635], [8.318, 1.682, 5.091], [10.127, 1.308, 7.723], [3.486, 10.1, 3.874], [4.695, 7.281, 9.346], [6.745, 4.231, 7.246], [8.883, 7.669, 9.48], [0.657, 4.836, 1.991], [2.595, 9.617, 7.886], [0.998, 7.489, 10.942], [8.846, 7.188, 1.784], [1.171, 6.207, 8.03], [0.251, 9.368, 2.701], [6.991, 4.732, 3.775], [6.892, 9.162, 3.862], [5.891, 1.253, 2.345]]}}, "structure_relaxed_by_dft": {"cubic_cell_side_angstrom": 11.134, "positions_angstrom": {"Hf": [[10.548, 9.352, 6.493], [10.03, 10.667, 10.426], [1.129, 2.889, 9.717], [3.613, 3.986, 7.85]], "O": [[4.563, 3.48, 6.123], [11.079, 3.519, 8.13], [4.551, 8.616, 0.377], [3.245, 10.836, 5.983], [8.537, 3.979, 5.34], [0.611, 10.847, 7.182], [8.741, 11.045, 8.858], [6.763, 0.933, 6.661], [8.265, 0.664, 0.182], [9.009, 9.301, 2.838], [7.841, 6.939, 3.678], [1.364, 11.034, 3.577], [6.735, 10.335, 1.866], [2.448, 7.648, 9.289], [4.943, 8.358, 3.774], [6.756, 8.431, 9.204], [10.837, 9.04, 9.727], [2.63, 3.806, 2.367], [3.742, 0.061, 1.664], [2.058, 4.607, 6.59], [8.655, 9.127, 0.193], [11.065, 1.172, 9.766], [1.615, 9.325, 0.842], [8.342, 1.14, 2.873], [6.476, 5.704, 5.674], [5.357, 3.02, 8.742], [5.365, 2.577, 0.552], [0.823, 4.984, 4.145], [8.443, 2.813, 7.949], [10.641, 6.202, 6.371], [6.31, 2.538, 4.103], [8.385, 4.382, 2.096], [2.335, 6.107, 1.031], [2.452, 2.328, 0.056], [2.183, 8.353, 3.348], [4.652, 5.744, 7.736], [2.673, 2.162, 8.379], [8.231, 6.215, 11.019], [10.464, 11.018, 1.297], [3.095, 10.625, 9.9], [9.064, 8.435, 7.405], [5.328, 5.236, 2.272], [5.504, 11.039, 4.101], [6.876, 8.493, 5.905], [8.107, 5.751, 8.049], [10.78, 6.323, 9.526], [3.01, 1.91, 4.29], [9.158, 10.821, 6.067], [5.068, 5.599, 10.624], [10.626, 1.958, 5.651], [10.936, 7.07, 1.778], [10.744, 8.594, 4.705], [0.067, 2.718, 2.427], [10.983, 3.819, 11.048], [1.292, 8.166, 6.799], [3.407, 6.281, 4.561], [5.833, 0.098, 9.537], [8.15, 3.318, 10.644], [4.445, 8.631, 7.503], [2.376, 4.601, 9.472]], "Ti": [[8.616, 10.761, 1.82], [3.232, 9.913, 0.404]], "Y": [[8.441, 6.768, 5.999], [3.044, 4.151, 4.537], [3.894, 6.976, 2.452], [10.738, 4.129, 5.794], [7.208, 9.983, 7.466], [6.745, 4.685, 0.46], [1.43, 0.902, 5.464], [9.445, 4.51, 9.365], [9.416, 2.583, 1.239], [6.523, 9.734, 10.891], [3.597, 4.341, 0.449], [7.297, 1.712, 9.455], [1.939, 1.703, 2.206], [1.222, 7.04, 4.865], [4.149, 1.475, 9.953], [4.947, 7.226, 5.92], [4.905, 1.347, 5.655], [8.297, 1.678, 5.095], [10.122, 1.311, 7.716], [3.5, 10.093, 3.859], [4.693, 7.286, 9.339], [6.731, 4.216, 7.221], [8.869, 7.652, 9.46], [0.647, 4.83, 1.98], [2.574, 9.613, 7.889], [0.996, 7.474, 10.93], [8.829, 7.17, 1.771], [1.171, 6.202, 8.013], [0.246, 9.366, 2.689], [6.981, 4.724, 3.766], [6.914, 9.161, 3.879], [5.9, 1.26, 2.358]]}}, "run_times": ["melt and quench on the learned potential PET-MAD-S 1.6 (with VASP's single points, to correct its pressure), 6 runs (98 to 101 atoms): 6,590 to 10,818 s each on 4 vCPUs (AMD EPYC).", "r²SCAN+rVV10 relaxation in VASP, 6 runs (98 to 101 atoms): 513 to 760 s each on 16 vCPUs (AMD EPYC).", "r²SCAN response to a field in VASP, 4 runs (98 to 101 atoms): 2,272 to 2,781 s each on 16 vCPUs (AMD EPYC).", "r²SCAN+rVV10 force constants in VASP, 4 runs (98 to 101 atoms): 528 to 868 s each on 16 vCPUs (AMD EPYC, Intel Xeon).", "r²SCAN+rVV10 elastic constants in VASP, 6 runs (98 to 101 atoms): 1,281 to 1,964 s each on 16 vCPUs (AMD EPYC, Intel Xeon).", "HSE06 levels in VASP, 4 runs (98 to 101 atoms): 434 to 842 s each on 16 vCPUs (AMD EPYC, Intel Xeon).", "r²SCAN optical spectrum in VASP, 4 runs (98 to 101 atoms): 1,070 to 1,776 s each on 16 vCPUs (AMD EPYC)."]}